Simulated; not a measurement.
{"formula": "SrMg2Ga2N4", "space_group": "Cm", "property": "electronic permittivity and Born charges", "method": {"name": "HSE06 perturbation theory, with the ions held, on the structure from r²SCAN", "program": "dft", "known_error": "In our tests of HSE06 on 19 crystals without moments, the electronic permittivity was typically 2% from the measured one, and at worst 35% too low."}, "notes": ["The indices and the reflectance, at normal incidence, hold well below the gap and above the vibrations, and the polarisability is by Clausius and Mossotti's relation. A single permittivity is a mean over directions, and the single index and the reflectance follow from the mean electronic permittivity. The principal indices are listed lowest first, and the birefringence is their spread.", "Tensors have x along a and y in the plane of a and b, and a Born tensor is that of the atom at its site's listed position, with a row for each direction of the field. An element's sites are numbered in the structure's order.", "The structure's stability wasn't tested in HSE06.", "The remaining notes are on the crystal's structure and ground state.", "The gap in r²SCAN is typically 20 to 30% too narrow, by our tests."], "structure": {"cell": {"a": 11.745, "b": 3.339, "c": 8.31, "beta": 134.86}, "sites": [["Sr", "2a", 0, 0, 0], ["Mg", "2a", 0.1823, 0, 0.5488], ["Mg", "2a", 0.6424, 0, 0.8178], ["Ga", "2a", 0.3727, 0, 0.1779], ["Ga", "2a", 0.8181, 0, 0.4563], ["N", "2a", 0.2605, 0, 0.8577], ["N", "2a", 0.4048, 0, 0.6373], ["N", "2a", 0.5976, 0, 0.3474], ["N", "2a", 0.785, 0, 0.1925]], "relaxed_in": "r²SCAN", "starting_structure": "a calculated one from the Materials Project"}, "values": {"electronic_permittivity": 5.19, "refractive_index": 2.28, "principal_refractive_indices": [2.26, 2.276, 2.297], "birefringence": 0.037, "reflectance_below_the_gap": 0.152, "electronic_polarisability_Å3_per_formula_unit": 16.1, "electronic_permittivity_tensor": [[5.28, 0, 0.02], [0, 5.18, 0], [0.02, 0, 5.11]], "born_charges_e": [{"site": "Sr", "mean": 2.66, "tensor": [[2.69, 0, 0.03], [0, 2.6, 0], [-0.07, 0, 2.69]]}, {"site": "Mg1", "mean": 1.74, "tensor": [[1.71, 0, -0.05], [0, 1.61, 0], [-0.26, 0, 1.89]]}, {"site": "Mg2", "mean": 1.73, "tensor": [[1.62, 0, 0.07], [0, 1.63, 0], [0.26, 0, 1.96]]}, {"site": "Ga1", "mean": 2.56, "tensor": [[2.53, 0, 0.27], [0, 2.71, 0], [-0.02, 0, 2.43]]}, {"site": "Ga2", "mean": 2.64, "tensor": [[2.96, 0, -0.19], [0, 2.8, 0], [0.07, 0, 2.17]]}, {"site": "N1", "mean": -2.73, "tensor": [[-2.55, 0, 0.15], [0, -2.53, 0], [0.29, 0, -3.12]]}, {"site": "N2", "mean": -2.82, "tensor": [[-2.48, 0, -0.12], [0, -3.32, 0], [-0.12, 0, -2.68]]}, {"site": "N3", "mean": -2.85, "tensor": [[-3.47, 0, -0.61], [0, -2.35, 0], [-0.53, 0, -2.74]]}, {"site": "N4", "mean": -2.92, "tensor": [[-3.01, 0, 0.46], [0, -3.15, 0], [0.37, 0, -2.6]]}]}, "ground_state": {"method": "r²SCAN", "program": "dft", "energy_above_hull_meV_per_atom": 0, "magnetic_order": "none"}, "run_times": {"this_property": ["HSE06 single point (9 atoms, 48 k-points): 15 s on 16 vCPUs (AMD EPYC).", "HSE06 DFPT permittivity and Born charges with their ground state (9 atoms, 48 k-points, further k-points of its own for the field's response): 1.8 min on 16 vCPUs (AMD EPYC).", "Together these used 32 vCPU-minutes."]}}